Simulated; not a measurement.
{"formula": "Cs6Au2I3Br", "space_group": "C2/m", "property": "Bader charges", "method": {"name": "r²SCAN+rVV10, with Bader's analysis of the density", "program": "our DFT code", "known_error": "In our tests on over 100 crystals, our DFT code's and VASP's mean charges of an element differed by 0.01 e in the median, and by about 0.3 e at most, in perchlorates, where our DFT code's match a calculation with all the electrons."}, "notes": ["A Bader charge is not an oxidation state: in a salt it's usually smaller, and in an alloy it also counts how the atoms share the space.", "Our own script averages the atoms' charges, and gives any maximum of the density on a bond between two like atoms of a non-metal or metalloid to those atoms.", "The values leave out spin–orbit coupling.", "The remaining notes are on the crystal's structure and ground state.", "In our tests on compounds of Rh, Ir, Pd, Pt or Au with oxygen or a halogen, the gap in r²SCAN+rVV10 was typically 30 to 50% narrower than HSE06's, which may itself be too wide."], "values": {"mean_charges_e": {"Cs": 0.81, "Au": -0.79, "I": -0.81, "Br": -0.84}, "mean_basin_volumes_Å3": {"Cs": 41.4, "Au": 52.4, "I": 63.0, "Br": 49.1}}, "structure": {"cell": {"a": 9.091, "b": 15.747, "c": 9.08, "beta": 109.5}, "sites": [["Cs", "4i", 0.2435, 0, 0.231], ["Cs", "8j", 0.2439, 0.3332, 0.2313], ["Au", "4g", 0, 0.1667, 0], ["I", "2c", 0, 0, 0.5], ["I", "4h", 0, 0.3335, 0.5], ["Br", "2b", 0, 0.5, 0]], "relaxed_in": "r²SCAN+rVV10", "starting_structure": "a calculated one from the Alexandria database"}, "ground_state": {"method": "r²SCAN+rVV10", "program": "our DFT code", "energy_above_hull_meV_per_atom": 69, "magnetic_order": "none"}, "notes_on_the_results": {"notes": ["The basins leave out 3% of the cell, where the density is under 0.001 electrons per bohr³."]}, "run_times": {"this_property": ["Our DFT code, r²SCAN+rVV10 single point with Bader charges (12 atoms, 4×4×4 k-mesh): 8 s on 16 vCPUs (AMD EPYC)."]}}